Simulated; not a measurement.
{"formula": "MoS2", "space_group": "R3m", "property": "a dopant's or impurity's charge states, levels and formation energy", "of": {"defect": "Cr on Mo's site"}, "series": ["Guests on Mo's site in MoS2 (R3m)", "Cr on Mo's site in different crystals"], "results": {"r²SCAN+rVV10": {"method": {"name": "r²SCAN+rVV10 supercell at one k-point, searched from several starting structures in PBEsol, corrected for its size, and set against HSE06's band edges, with the energies of the states that are stable or nearly so from a larger supercell of 96 atoms at four k-points", "program": "VASP 6.6.1 for the supercells and the alignment of the band edges, and our DFT code for the host's permittivities, gap in HSE06 and competing phases, with our own scripts for the search, the relaxations and the size correction", "known_error": "As it's run here, against 45 measured levels of 3d metals on a site (19 in Si or Ge), this method was 0.21 eV off on average, or 17% of the gap (101% at worst), and mostly too high, where guessing mid-gap is 24% off. Any that it didn't find in the gap (8) count as at its edge. That missed our pass mark, since it often mistook the change from one guest to another. As it's run here, 30 levels of 3d metals were 0.19 eV from measured ones on average, or 22% of their mean depth, and mostly too high. Any that it didn't find in the gap (1) count as at its edge. The tests of the method as it's run here weren't blind: the calculation, and our rules for which values count, were refined after results on those cases had been seen, though nothing was fitted to them. With earlier builds and no larger supercell, a blind test passed our mark on 28 levels of Ti to Cu, nearly all in tetrahedral semiconductors, whose depths were 0.18 eV from measured ones on average (21% of the mean depth), though both in gaps of over 3.5 eV were 0.8 eV too high. Formation energies were checked only for 8 interstitial 3d metals in Si, and were 0.43 eV (16%) from measured ones on average, and mostly too low.", "formation_energies": "They are VASP's, all raised by 0.04 eV, which is our DFT code's difference from it on single points at a charge of 0, each with its own elements. That is because VASP's PAW files here are lighter."}, "values": {"host_band_gap_in_HSE06_eV": 1.43, "stable_charges": [0, -1], "transition_levels": [{"charges": "0/-1", "above_valence_band_eV": 1.01, "below_conduction_band_eV": 0.42}], "formation_energy_with_fermi_level_at_valence_band_top_eV": {"0": 0.84, "-1": 1.85, "-2": 3.32}, "formation_energy_with_fermi_level_in_mid_gap_eV": 0.84, "growth_for_these_energies": {"favours_the_defect": "most", "chemical_potentials_from_elements_at_0_K_eV": {"Cr": -2.66, "Mo": -2.97}, "in_equilibrium_with": ["elemental S", "solid Cr₂S₃ from the Materials Project"]}, "unpaired_electrons": {"0": 0, "-1": 1}}, "bader_charges": {"method": "Bader's partition of r²SCAN+rVV10's density in our DFT code, on VASP's structures and spins, in units of e. They are usually much smaller than formal charges.", "by_the_cell's_charge": {"0": {"guest": 1.2, "atom_that_it_replaces": 1.33, "nearest_neighbours": [{"element": "S", "count": 6, "mean_charge": -0.65, "in_the_perfect_crystal": -0.66}]}, "−1": {"guest": 1.25, "atom_that_it_replaces": 1.33, "nearest_neighbours": [{"element": "S", "count": 6, "mean_charge": -0.69, "in_the_perfect_crystal": -0.66}]}}}, "second_code": {"method": "Our DFT code repeated the stable states in r²SCAN+rVV10 as single points on VASP's structures and spins, with its own PAW files and its own energies of the elements. It then searched each for a lower electronic state, with the spin free and the atoms held. The structures, the band edges, any change in a larger supercell and any hydrogen-like estimate are taken from the first calculation, so those aren't checked.", "levels_above_valence_band": {"(0/−1)": {"VASP_eV": 1.01, "dft_eV": 0.98, "difference_as_percent_of_the_gap": -2.2}}, "formation_energy_from_the_elements_in_mid_gap": {"VASP_eV": 1.11, "dft_eV": 1.15, "difference_as_percent": 3.8}, "search_by_charge": {"0": "It found no state more than 0.05 eV lower.", "−1": "It found no state more than 0.05 eV lower."}}, "g0w0": {"method": "Our DFT code ran G₀W₀ from r²SCAN, without spin–orbit coupling, on the host's own cell, with a k-mesh of 9×9×4, and on the defect's closed shells, with the supercell's 48 sites and one k-point. A closed shell's quasiparticle gives the level with the atoms held, and our own code corrects that for the cell's size, taking its charge as a point. It also adds the change that treating the layers as dielectric slabs makes to r²SCAN+rVV10's level in that cell. VASP's energy of the relaxation that follows is added where an electron leaves, and subtracted where one arrives. A level that takes several electrons at once is the mean of its steps. These levels weren't converged in the cell's size or checked against measurements, and a d or f level can depend strongly on the functional from which G₀W₀ starts.", "host's_gap_eV": 1.37, "levels": {"(0/−1)": {"r²SCAN+rVV10's_level_as_percent_of_HSE06's_gap": 71, "G₀W₀'s_level_above_its_valence_band_eV": 1.18, "as_percent_of_its_gap": 86, "steps": [{"from_charge": 0, "to_charge": -1, "G₀W₀'s_level_with_the_atoms_held_eV": 1.21, "r²SCAN+rVV10's_relaxation_energy_eV": 0.1, "change_in_a_larger_supercell_eV": 0.07}]}}}}, "HSE06": {"method": {"name": "HSE06 supercell at one k-point, with the atoms relaxed from where r²SCAN+rVV10 left them after a search in PBEsol, and corrected for its size, with r²SCAN+rVV10's changes of energy in a larger supercell of 96 atoms at four k-points", "program": "Our DFT code, after the semilocal runs in VASP 6.6.1, with our own scripts for the search, the relaxations and the size correction", "known_error": "As it's run here, against 45 measured levels of 3d metals on a site (19 in Si or Ge), this method was 0.18 eV off on average, or 16% of the gap (101% at worst), where guessing mid-gap is 24% off. Any that it didn't find in the gap (7) count as at its edge. That missed our pass mark, since it often mistook the change from one guest to another. As it's run here, 30 levels of 3d metals were 0.18 eV from measured ones on average, or 21% of their mean depth. Any that it didn't find in the gap (5) count as at its edge. The tests of the method as it's run here weren't blind: the calculation, and our rules for which values count, were refined after results on those cases had been seen, though nothing was fitted to them."}, "values": {"host_band_gap_eV": 1.3, "stable_charges": [0, -1, -2], "transition_levels": [{"charges": "0/-1", "above_valence_band_eV": 0.7, "below_conduction_band_eV": 0.6}, {"charges": "-1/-2", "above_valence_band_eV": 1.16, "below_conduction_band_eV": 0.13}]}}, "DD-RSH-CAM": {"method": {"name": "DD-RSH-CAM supercell at one k-point, with the atoms relaxed from where r²SCAN+rVV10 left them after a search in PBEsol, and corrected for its size, with r²SCAN+rVV10's changes of energy in a larger supercell of 96 atoms at four k-points", "program": "Our DFT code, after the semilocal runs in VASP 6.6.1, with our own scripts for the search, the relaxations and the size correction", "known_error": "As it's run here, against 42 measured levels of 3d metals on a site (19 in Si or Ge), this method was 0.23 eV off on average, or 19% of the gap (89% at worst), where guessing mid-gap is 24% off. Any that it didn't find in the gap (7) count as at its edge. That missed our pass mark, since it often mistook the change from one guest to another. It gave no value for 3 more. As it's run here, 27 levels of 3d metals were 0.44 eV from measured ones on average, or 51% of their mean depth. We count that as a miss. Any that it didn't find in the gap (7) count as at its edge. It gave no value for 3 more, which may be the harder ones. The tests of the method as it's run here weren't blind: the calculation, and our rules for which values count, were refined after results on those cases had been seen, though nothing was fitted to them."}, "values": {"host_band_gap_eV": 1.32, "stable_charges": [0, -1, -2], "transition_levels": [{"charges": "0/-1", "above_valence_band_eV": 0.63, "below_conduction_band_eV": 0.7}, {"charges": "-1/-2", "above_valence_band_eV": 1.06, "below_conduction_band_eV": 0.26}], "capture_of_a_carrier": {"charge_before": 0, "captures": "electron", "zero_phonon_line_eV": 0.7, "relaxation_energy_eV": 0.11, "mean_phonon_energy_meV": 26, "huang_rhys_factor": 4.2, "classical_barrier_to_nonradiative_capture_eV": 0.77, "emission_peak_if_radiative_eV": 0.58, "emission_width_at_300_K_eV": 0.19}}}}, "formation_energy_from_the_elements_in_mid_gap": {"about": "The guest comes from its element at 0 K, and any atom that it replaces returns to its own, so no compound limits their chemical potentials. The Fermi level is in the middle of HSE06's gap, and each method has its own lowest charge there. The elements have r²SCAN's structures and magnetic orders in each method, but for weak moments and moves worth under 0.05 eV, and any change that r²SCAN found in a larger supercell is added in each. Unless it's noted otherwise, the r²SCAN and rev-vdW-DF2 values are VASP's, shifted by our DFT code's difference from it on single points in r²SCAN. The HSE06 value comes from the same code and supercells as its levels, with no dispersion forces. The rev-vdW-DF2 value comes from single points in VASP on r²SCAN's structures and spins, at each charge within 0.5 eV of the lowest in r²SCAN. HSE06's and rev-vdW-DF2's formation energies haven't been checked against measurements. HSE06's value rests on elemental Cr and Mo, and a hybrid is poorly suited to a magnetic metal.", "r²SCAN+rVV10": {"program": "VASP, shifted towards our DFT code", "charge": 0, "energy_eV": 1.15}, "HSE06": {"program": "our DFT code", "charge": 0, "energy_eV": 1.74, "by_charge_with_fermi_level_at_valence_band_top_eV": {"0": 1.74, "−1": 2.44, "−2": 3.6}}, "rev-vdW-DF2": {"program": "VASP, shifted towards our DFT code", "charge": 0, "energy_eV": 0.7}, "agreement": {"on_the_sign": "they agree", "spread_eV": 1.04, "spread_as_percent_of_the_mean_size": 87}}, "explaining_quantities": {"about": "These are for the first supercell, and the charges that came out stable, except those whose energy is only an estimate. Each functional relaxes from the last one's structure, and stops once it's predicted to gain under 8 meV more (16 in r²SCAN, after its first step), so distances may be a few hundredths of an Å off its own minimum, or still the last one's. One k-point can split bonds that should be equal, by as much as 6% for a soft centre in a narrow gap, and so a splitting of that size doesn't show a real distortion. A guest's move off its site may be false too. Orbitals are Kohn–Sham ones at the supercell's one k-point, which misses the band edges, and count from that functional's own valence-band top with no correction for the cell's charge, so they aren't transition levels. The nearest atoms needn't all be bonded.", "host_band_edges_on_r²SCAN+rVV10's_structure_with_the_mean_potentials_aligned": {"r²SCAN+rVV10": {"valence_band_top_eV": 0.0, "conduction_band_bottom_eV": 1.03}, "HSE06": {"valence_band_top_eV": -0.29, "conduction_band_bottom_eV": 1.14}}, "host_static_permittivity_in_r²SCAN_principal_values": [5.9, 14.9, 14.9], "r²SCAN+rVV10": {"moments_and_shares": "within VASP's atomic spheres", "nearest_atoms_of_the_replaced_atom_Å": {"S": [2.4, 2.4, 2.4, 2.4, 2.4, 2.4]}, "by_charge": {"0": {"no_atom_moved_in_this_functional": true, "nearest_atoms_Å": {"S": [2.32, 2.33, 2.33, 2.33, 2.33, 2.33]}, "guest_off_its_site_Å": 0.0, "largest_move_of_a_host_atom_Å": 0.08, "the_cell's_moment_μB": 0, "highest_filled_orbital": {"eV": -0.51, "percent_on_the_guest": 8}, "lowest_empty_orbital": {"eV": 0.85, "percent_on_the_guest": 40}}, "-1": {"nearest_atoms_Å": {"S": [2.31, 2.31, 2.34, 2.34, 2.34, 2.34]}, "guest_off_its_site_Å": 0.08, "largest_move_of_a_host_atom_Å": 0.1, "the_cell's_moment_μB": 1, "moment_on_the_guest_μB": 1.47, "highest_filled_orbital": {"eV": 0.37, "percent_on_the_guest": 27}, "lowest_empty_orbital": {"eV": 0.79, "percent_on_the_guest": 31}}}}, "HSE06": {"moments_and_shares": "Hirshfeld's and Voronoi's, in our DFT code", "nearest_atoms_of_the_replaced_atom_Å": {"S": [2.39, 2.39, 2.39, 2.39, 2.39, 2.39]}, "by_charge": {"0": {"nearest_atoms_Å": {"S": [2.32, 2.32, 2.32, 2.32, 2.33, 2.33]}, "guest_off_its_site_Å": 0.0, "largest_move_of_a_host_atom_Å": 0.07, "the_cell's_moment_μB": 0, "moment_on_the_guest_μB": 1.92, "highest_filled_orbital": {"eV": -0.54, "percent_on_the_guest": 4}, "lowest_empty_orbital": {"eV": 0.9, "percent_on_the_guest": 13}}, "-1": {"nearest_atoms_Å": {"S": [2.31, 2.31, 2.34, 2.34, 2.34, 2.34]}, "guest_off_its_site_Å": 0.12, "largest_move_of_a_host_atom_Å": 0.1, "the_cell's_moment_μB": 1, "moment_on_the_guest_μB": 2.04, "highest_filled_orbital": {"eV": 0.03, "percent_on_the_guest": 12}, "lowest_empty_orbital": {"eV": 1.08, "percent_on_the_guest": 15}}, "-2": {"nearest_atoms_Å": {"S": [2.32, 2.32, 2.33, 2.33, 2.36, 2.36]}, "guest_off_its_site_Å": 0.13, "largest_move_of_a_host_atom_Å": 0.14, "the_cell's_moment_μB": 2, "moment_on_the_guest_μB": 2.17, "highest_filled_orbital": {"eV": 0.24, "percent_on_the_guest": 12}, "lowest_empty_orbital": {"eV": 1.44, "percent_on_the_guest": 24}}}}, "DD-RSH-CAM": {"moments_and_shares": "Hirshfeld's and Voronoi's, in our DFT code", "nearest_atoms_of_the_replaced_atom_Å": {"S": [2.39, 2.39, 2.39, 2.39, 2.39, 2.39]}, "by_charge": {"0": {"nearest_atoms_Å": {"S": [2.36, 2.37, 2.37, 2.37, 2.37, 2.37]}, "guest_off_its_site_Å": 0.0, "largest_move_of_a_host_atom_Å": 0.03, "the_cell's_moment_μB": 0, "moment_on_the_guest_μB": 2.56, "highest_filled_orbital": {"eV": -0.52, "percent_on_the_guest": 3}, "lowest_empty_orbital": {"eV": 0.83, "percent_on_the_guest": 10}}, "-1": {"nearest_atoms_Å": {"S": [2.35, 2.35, 2.37, 2.37, 2.37, 2.37]}, "guest_off_its_site_Å": 0.11, "largest_move_of_a_host_atom_Å": 0.07, "the_cell's_moment_μB": 1, "moment_on_the_guest_μB": 2.58, "highest_filled_orbital": {"eV": -0.03, "percent_on_the_guest": 8}, "lowest_empty_orbital": {"eV": 0.99, "percent_on_the_guest": 8}}, "-2": {"nearest_atoms_Å": {"S": [2.35, 2.35, 2.36, 2.36, 2.38, 2.38]}, "guest_off_its_site_Å": 0.12, "largest_move_of_a_host_atom_Å": 0.11, "the_cell's_moment_μB": 2, "moment_on_the_guest_μB": 2.61, "highest_filled_orbital": {"eV": 0.17, "percent_on_the_guest": 8}, "lowest_empty_orbital": {"eV": 1.16, "percent_on_the_guest": 16}}}}}, "structure": {"host": {"relaxed_in": "r²SCAN+rVV10", "relaxed_by": "our DFT code", "cell": {"a": 3.175, "c": 18.585}, "sites": [["Mo", "3a", 0, 0, 0], ["S", "3a", 0, 0, 0.2497], ["S", "3a", 0, 0, 0.417]], "starting_structure": "a measured one from the Crystallography Open Database"}, "defect_in_r²SCAN+rVV10": {"supercell_vectors_Å": [[6.351, -3.667, -6.195], [0.0, 7.333, -6.195], [6.351, 3.667, 6.195]], "the_16_nearest_atoms_from_the_guest_by_charge_Å": {"0": [["S", 0.0, 1.76, 1.51], ["S", -1.53, -0.89, -1.51], ["S", 1.53, -0.89, -1.51], ["S", 0.0, 1.77, -1.51], ["S", 1.53, -0.89, 1.51], ["S", -1.53, -0.89, 1.52], ["Mo", 1.59, 2.74, 0.0], ["Mo", -1.59, 2.74, 0.0], ["Mo", 3.17, 0.0, 0.0], ["Mo", -3.17, 0.0, 0.0], ["Mo", 1.58, -2.75, 0.0], ["Mo", -1.58, -2.75, 0.0], ["S", 3.17, 1.83, -1.56], ["S", -3.17, 1.83, -1.56], ["S", 0.0, -3.66, -1.56], ["S", 3.18, 1.83, 1.56]], "-1": [["S", 0.0, 1.74, -1.52], ["S", 0.0, 1.74, 1.52], ["S", 1.51, -0.98, -1.5], ["S", -1.51, -0.98, -1.49], ["S", 1.51, -0.98, 1.5], ["S", -1.51, -0.98, 1.5], ["Mo", 1.59, 2.69, 0.0], ["Mo", -1.59, 2.69, 0.0], ["Mo", 3.17, -0.08, 0.0], ["Mo", -3.17, -0.08, 0.0], ["Mo", 1.58, -2.89, 0.0], ["Mo", -1.58, -2.88, 0.0], ["S", 3.16, 1.75, -1.55], ["S", 3.17, 1.75, 1.56], ["S", -3.17, 1.75, -1.55], ["S", -3.17, 1.75, 1.56]]}}}, "notes": {"on all the methods": ["Charges from +2 to −2 were calculated, in a supercell of 48 atoms whose images lie 9.6 Å apart. There, at one mean-value k-point, away from Γ, VASP relaxed 40 defect structures with PBEsol, and then, with r²SCAN+rVV10, the best at each charge that the defect held. A relaxation stops, often at its first step in the second functional, once it is predicted to gain under 4 meV more in the first or 8 meV in the second (16 after its first step), and that gain is counted. One that runs out of steps may have up to 50 meV left. The size correction (after Kumagai and Oba) uses a static permittivity of 5.9 to 14.9 by axis. That correction takes the crystal as uniform, and served for the search's comparisons of sites, structures and spins in PBEsol and r²SCAN+rVV10, and for relaxation energies. For the formation energies and levels it was then replaced, in each functional and supercell, by a like correction for a Gaussian charge in a stack of dielectric slabs, one for each layer, with 0.7 Å of vacuum between them and the same overall permittivities. That includes a dipole across the nearest gap between layers, whose size was matched to the far atoms' potentials. None of the tests against measurements used the slabs. Of the structures in PBEsol, 12 began from random distortions, at charges of 0, −1 and −2. Where PBEsol left other forms near the best there, the lowest few were relaxed in r²SCAN+rVV10 too. That stage found no clearly lower state that is counted.", "Only the nearest neighbours are listed, so longer bonds may be left out.", "Every value leaves out spin–orbit coupling, which in r²SCAN+rVV10 narrows the host's gap by 0.03 eV (3%).", "The host was relaxed with its symmetry kept. On a coarser k-mesh that both codes took, VASP's gap with the supercell's PAW files differs from our DFT code's in HSE06 by +0.014 eV (+1.0%), and in DD-RSH-CAM by +0.005 eV (+0.4%).", "DD-RSH-CAM's share of exact exchange comes from the electronic permittivity in r²SCAN, and wasn't made self-consistent. Fitted to the screening in the random-phase approximation on r²SCAN's bands, its inverse range is 1.39 Å⁻¹.", "The search can still miss a lower structure. In 91 settled defects of a random sample, twelve further random starting structures at each charge that they held lowered the least energy at some Fermi level by over 0.1 eV in 11, in r²SCAN's first supercell. The median of those falls was 0.4 eV (17% of the gap), and the largest 1.9 eV. Counting unstable charges too, 27 of 424 states fell by over 0.1 eV. This record's values include no such further random structures.", "To scale any error here, 0.1 eV is 7% of this crystal's gap in HSE06. The tests and other runs of ours that the methods' notes cite mostly used earlier builds of the programs."], "on r²SCAN+rVV10": ["Aligned by the mean electrostatic potential, HSE06's valence-band top lies 0.29 eV below r²SCAN+rVV10's, and its conduction-band bottom 0.11 eV above r²SCAN+rVV10's, whose gap is 1.03 eV with the supercell's settings. Unless it is said below, a deep level stays put while those edges move, so its depth changes by that edge's shift.", "With r²SCAN+rVV10, VASP also relaxed the states that are stable or nearly so in a larger supercell, of 96 atoms whose images lie 12.7 Å apart, and corrected them likewise. That changed their energies by 0.00 eV at 0, +0.07 eV at −1 and +0.10 eV at −2. In that cell they and the perfect crystal were last relaxed with four k-points in place of one, which by itself changed their energies by up to 0.07 eV. The results include those changes, while the structures and the relaxation that follows a capture are the first cell's. Any other charge takes the change of the nearest one that was repeated. Counting from the valence-band top, the first cell alone gave (0/−1) at 0.94 eV.", "At a charge of 0, it has 6 S at 2.33 Å, where Mo had 6 S at 2.40 Å. At a charge of −1, with one unpaired electron and 62% of the atoms' spin on one Cr, it has 6 S at 2.31 to 2.34 Å, where Mo had 6 S at 2.40 Å.", "The atoms then move, by 1.3 amu^½ Å in mass-weighted distance, and give 0.13 eV to phonons, so the emission peaks at 0.88 eV. By the forces that set off that motion, the phonons' mean energy is 31 meV, and so the Huang–Rhys factor is 4.1. That makes the band 0.15 eV wide at half its height in the cold, and 0.20 eV at 300 K. The two states' parabolas cross 1.5 eV up, which is the classical barrier to capture without light. Any error in HSE06's gap passes into these energies. Stiff modes rule the phonons' mean energy, so the Huang–Rhys factor is a lower bound. This isn't the light of a transition within Cr's own d or f shells, which wasn't calculated. In our tests of an earlier version of this method in GaN, emission peaks were 0.15 to 0.9 eV too low, or 4 to 26% of its gap.", "Each layer's mean position in its plane was held, since in a supercell one defect can make whole layers slide, as it couldn't in a large crystal. Where Cr has a partly filled d or f shell, its levels are less sure, since r²SCAN misplaces such a shell.", "The chemical potentials rest on energies at 0 K in r²SCAN+rVV10, by our DFT code, of the elements, the host and any competing phases, each relaxed within its symmetry and searched for lower magnetic states in small cells. Those phases were picked from lists of known and predicted crystals by earlier calculations and learned potentials' estimates, so one may have been missed. Unmeasured cells that seem to be only the host with a little of the guest weren't counted."], "on HSE06": ["Our DFT code then relaxed the perfect cell and three of the defect's structures in HSE06, on the same lattice but without dispersion forces. The perfect cell's atoms moved by up to 0.02 Å, which gained 0.12 eV, and the defect's structures were given the same moves beforehand. The valence-band top and the gap of 1.30 eV are HSE06's by our DFT code for the crystal's own cell, whose atoms were relaxed likewise, but on a k-mesh and with its symmetry kept. That narrowed the gap by 0.13 eV.", "At each structure's end our DFT code searched for a lower electronic state, with the net spin free. The atoms were held in that search, so it can miss a state that is lower only once they have moved. At a charge of 0 the state that counts is that search's, with opposed moments and no net spin, and lies 0.30 eV below the state with no net spin from which the search began, which is part of its gain on relaxing.", "With r²SCAN+rVV10, VASP also relaxed the states that are stable or nearly so in a larger supercell, of 96 atoms whose images lie 12.7 Å apart, and corrected them likewise. That changed their energies by 0.00 eV at 0, +0.07 eV at −1 and +0.10 eV at −2. In that cell they and the perfect crystal were last relaxed with four k-points in place of one, which by itself changed their energies by up to 0.07 eV. HSE06 wasn't run in that cell, and its energies at those charges are given the same changes. Any other charge takes the change of the nearest one that was repeated.", "As the Fermi level rises through the gap, the defect's charge goes from 0 to −1, then −2. (0/−1) lies 0.70 eV above the valence-band top and 0.60 eV below the conduction-band bottom. (−1/−2) lies 1.16 eV above the valence-band top and 0.13 eV below the conduction-band bottom. No positive state was found to be stable in the gap.", "At a charge of 0, it has 6 S at 2.32 Å, where Mo had 6 S at 2.39 Å. At a charge of −1, with one unpaired electron and 59% of the atoms' spin on one Cr, it has 6 S at 2.31 to 2.34 Å, where Mo had 6 S at 2.39 Å. At a charge of −2, with two unpaired electrons and 65% of the atoms' spin on one Cr, it has 6 S at 2.32 to 2.36 Å, where Mo had 6 S at 2.39 Å.", "The defect's own relaxation in HSE06 gained 0.31 eV at 0, 0.03 eV at −1 and 0.02 eV at −2.", "At a charge of −1 the defect can capture a hole from the valence-band top, which frees 0.70 eV. The atoms then move, by 1.6 amu^½ Å in mass-weighted distance, and give 0.14 eV to phonons, so the emission peaks at 0.56 eV. By the forces that set off that motion, the phonons' mean energy is 27 meV, and so the Huang–Rhys factor is 5.3. That makes the band 0.15 eV wide at half its height in the cold, and 0.21 eV at 300 K. The two states' parabolas cross 0.54 eV up, which is the classical barrier to capture without light. Any error in HSE06's gap passes into these energies. Stiff modes rule the phonons' mean energy, so the Huang–Rhys factor is a lower bound. This isn't the light of a transition within Cr's own d or f shells, which wasn't calculated. This hybrid's light, as it's calculated here, wasn't checked against measurement.", "Each layer's mean position in its plane was held, since in a supercell one defect can make whole layers slide, as it couldn't in a large crystal. Where Cr has a partly filled d or f shell, its levels are less sure, since its starting structures and spins come from semilocal functionals, and a hybrid too can misplace such a shell. That near the conduction-band bottom, and at so high a charge, (−1/−2) may not lie in the gap at all, given the error of the correction for the cell's size."], "on DD-RSH-CAM": ["Our DFT code then relaxed the perfect cell and three of the defect's structures in DD-RSH-CAM, on the same lattice but without dispersion forces. The perfect cell's atoms moved by up to 0.02 Å, which gained 0.13 eV, and the defect's structures were given the same moves beforehand. The valence-band top and the gap of 1.32 eV are DD-RSH-CAM's by our DFT code for the crystal's own cell, whose atoms were relaxed likewise, but on a k-mesh and with its symmetry kept. That narrowed the gap by 0.13 eV. DD-RSH-CAM's share of exact exchange falls from 100% at short range to 8% at long range, which is the inverse of the crystal's electronic permittivity, and is half way between at 0.3 Å. Where a band edge is made of d levels whose shell isn't full, DD-RSH-CAM's gap can be far too wide: by 1 to 3 eV in the monoxides from MnO to NiO (Liu et al., 2020, J. Phys.: Condens. Matter 32, 015502). In our tests it is 0.7 eV too wide in TiO₂, whose shell is empty, and in LiCoO₂, whose cobalt has no moment, it is 6.5 eV where HSE06 gives 4.2.", "At each structure's end our DFT code searched for a lower electronic state, with the net spin free. The atoms were held in that search, so it can miss a state that is lower only once they have moved. At a charge of 0 the state that counts is that search's, with opposed moments and no net spin, and lies 1.15 eV below the state with no net spin from which the search began, which is part of its gain on relaxing.", "With r²SCAN+rVV10, VASP also relaxed the states that are stable or nearly so in a larger supercell, of 96 atoms whose images lie 12.7 Å apart, and corrected them likewise. That changed their energies by 0.00 eV at 0, +0.07 eV at −1 and +0.10 eV at −2. In that cell they and the perfect crystal were last relaxed with four k-points in place of one, which by itself changed their energies by up to 0.07 eV. DD-RSH-CAM wasn't run in that cell, and its energies at those charges are given the same changes. Any other charge takes the change of the nearest one that was repeated.", "As the Fermi level rises through the gap, the defect's charge goes from 0 to −1, then −2. (0/−1) lies 0.63 eV above the valence-band top and 0.70 eV below the conduction-band bottom. (−1/−2) lies 1.06 eV above the valence-band top and 0.26 eV below the conduction-band bottom. No positive state was found to be stable in the gap.", "That puts (0/−1) 0.42 eV below HSE06's conduction-band bottom.", "At a charge of 0, it has 6 S at 2.37 Å, where Mo had 6 S at 2.39 Å. At a charge of −1, with one unpaired electron and 56% of the atoms' spin on one Cr, it has 6 S at 2.36 Å, where Mo had 6 S at 2.39 Å. At a charge of −2, with two unpaired electrons and 65% of the atoms' spin on one Cr, it has 6 S at 2.35 to 2.38 Å, where Mo had 6 S at 2.39 Å.", "The defect's own relaxation in DD-RSH-CAM gained 1.15 eV at 0, 0.09 eV at −1 and 0.06 eV at −2.", "At a charge of 0 the defect can capture an electron from the conduction-band bottom, which frees 0.70 eV. The atoms then move, by 1.6 amu^½ Å in mass-weighted distance, and give 0.11 eV to phonons, so the emission peaks at 0.58 eV. By the forces that set off that motion, the phonons' mean energy is 26 meV, and so the Huang–Rhys factor is 4.2. That makes the band 0.13 eV wide at half its height in the cold, and 0.19 eV at 300 K. The two states' parabolas cross 0.77 eV up, which is the classical barrier to capture without light. Any error in DD-RSH-CAM's gap passes into these energies. Stiff modes rule the phonons' mean energy, so the Huang–Rhys factor is a lower bound. This isn't the light of a transition within Cr's own d or f shells, which wasn't calculated. This hybrid's light, as it's calculated here, wasn't checked against measurement. This capture's relaxation rests on one k-point in the first supercell, and has no usable check on more. ", "Each layer's mean position in its plane was held, since in a supercell one defect can make whole layers slide, as it couldn't in a large crystal. Where Cr has a partly filled d or f shell, its levels are less sure, since its starting structures and spins come from semilocal functionals, and a hybrid too can misplace such a shell. That near the conduction-band bottom, and at so high a charge, (−1/−2) may not lie in the gap at all, given the error of the correction for the cell's size."]}, "run_times": ["HSE06 single point, with a search for lower states, in our DFT code, 2 runs (48 atoms): 249 to 719 s each on 8 vCPUs (AMD EPYC, Intel Xeon).", "HSE06 relaxation, with a search for lower states, in our DFT code, 4 runs (48 atoms): 346 to 1,776 s each on 8 vCPUs (Intel Xeon).", "HSE06 band edges of the host in our DFT code, 2 runs (3 atoms): 21 to 24 s each on 16 vCPUs (Intel Xeon).", "HSE06 relaxation of the host's own cell in our DFT code (3 atoms): 12 s on 8 vCPUs (AMD EPYC).", "DD-RSH-CAM single point, with a search for lower states, in our DFT code, 2 runs (48 atoms): 1,283 to 2,020 s each on 8 vCPUs (Intel Xeon).", "DD-RSH-CAM relaxation, with a search for lower states, in our DFT code, 5 runs (48 atoms): 122 to 934 s each on 8 vCPUs (AMD EPYC, Intel Xeon).", "DD-RSH-CAM band edges of the host in our DFT code, 2 runs (3 atoms): 17 to 25 s each on 16 vCPUs (AMD EPYC, Intel Xeon).", "DD-RSH-CAM relaxation of the host's own cell in our DFT code (3 atoms): 15 s on 8 vCPUs (Intel Xeon).", "HSE06 single point of a reference in our DFT code, 2 runs (1 to 2 atoms): 22 to 29 s each on 8 vCPUs (AMD EPYC).", "r²SCAN+rVV10 single point, with a search for lower states, in our DFT code, 3 runs (48 atoms): 48 to 281 s each on 8 vCPUs (AMD EPYC, Intel Xeon).", "r²SCAN+rVV10 single point of a reference in our DFT code, 2 runs (1 to 2 atoms): 5 to 6 s each on 8 vCPUs (AMD EPYC).", "G₀W₀ of the host in our DFT code (3 atoms): 27 s on 16 vCPUs (AMD EPYC).", "G₀W₀ of a doped supercell in our DFT code (48 atoms): 106 s on 16 vCPUs (Intel Xeon)."]}